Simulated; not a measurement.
{"formula": "MgInAlTe4", "space_group": "I-4", "property": "effective masses", "method": {"name": "r²SCAN+rVV10 without spin–orbit coupling or phonons, as the bare bands' conductivity masses, averaged over each edge's carriers at 300 K", "program": "The DFT code and BoltzTraP2 26.3.1", "known_error": "In our tests against HSE06 with spin–orbit coupling, r²SCAN's mean masses were 8% off for the electrons of 12 semiconductors and 13% off for the holes of nine, which were mostly too light."}, "notes": ["A carrier's mass is the harmonic mean over directions.", "The distance to the next band is the least at one k-point, among the states within 0.1 eV of the edge.", "Spin–orbit coupling on its heavy atoms can change the masses markedly.", "Coordinates of k are in the reciprocal axes of the conventional cell.", "The remaining notes are on the crystal's structure and ground state.", "The gap in r²SCAN+rVV10 is typically 20 to 30% too narrow, by our tests.", "With spin–orbit coupling a gap in r²SCAN+rVV10 is usually too narrow, so it needn't be nearer the real one than the gap without."], "structure": {"cell": {"a": 6.198, "c": 12.212}, "sites": [["Mg", "2a", 0, 0, 0], ["In", "2c", 0, 0.5, 0.25], ["Al", "2b", 0, 0, 0.5], ["Te", "8g", 0.2144, 0.2608, 0.6303]], "relaxed_in": "r²SCAN+rVV10", "starting_structure": "a calculated one, made by putting other elements into a structure from the Materials Project or the Crystallography Open Database and relaxing it with the learned potential PET-OMat"}, "values": {"electron_mass_mₑ": 0.47, "electron_masses_by_direction_mₑ": {"in the ab plane": 0.44, "along c": 0.54}, "electron_density_of_states_mass_mₑ": 0.44, "effective_density_of_conduction_states_at_300_K_per_cm3": 7.4e+18, "conduction_bottom_at": "zone-boundary point k = (0, 0, 1)", "distance_to_the_next_conduction_band_eV": 0.71, "hole_mass_mₑ": 0.77, "hole_masses_by_direction_mₑ": {"in the ab plane": 0.75, "along c": 0.8}, "hole_density_of_states_mass_mₑ": 2.2, "effective_density_of_valence_states_at_300_K_per_cm3": 8.3e+19, "valence_top_at": "Γ", "distance_to_the_next_valence_band_eV": 0.0}, "ground_state": {"method": "r²SCAN+rVV10", "program": "dft", "energy_above_hull_meV_per_atom": 0, "magnetic_order": "none"}, "run_times": {"this_property": ["r²SCAN+rVV10 single point with band energies (7 atoms, 36 k-points, bands at 39 k-points): 15 s on 4 vCPUs (AMD EPYC).", "r²SCAN+rVV10 single point with band energies, 5 runs (7 atoms, 36 k-points): from 15 s (bands at 257 k-points) to 19 s (bands at 320 k-points) on 16 vCPUs (AMD EPYC), summing to 84 s.", "BoltzTraP2, band interpolation and Boltzmann transport (7 atoms, 4 bands, 792 irreducible k-points): 24 s on 4 vCPUs (AMD EPYC).", "Together these used 25 vCPU-minutes."]}}